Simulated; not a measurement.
{"formula": "BaRhBiSb", "space_group": "Cmcm", "property": "Bader charges", "method": {"name": "r²SCAN+rVV10, with Bader's analysis of the density", "program": "our DFT code", "known_error": "In our tests on over 100 crystals, our DFT code's and VASP's mean charges of an element differed by 0.01 e in the median, and by about 0.3 e at most, in perchlorates, where our DFT code's match a calculation with all the electrons."}, "notes": ["A Bader charge is not an oxidation state: in a salt it's usually smaller, and in an alloy it also counts how the atoms share the space.", "Our own script averages the atoms' charges, and gives any maximum of the density on a bond between two like atoms of a non-metal or metalloid to those atoms.", "Electrons between the atoms, as in an electride, count as an atom's unless the density has a maximum there.", "The values leave out spin–orbit coupling."], "structure": {"cell": {"a": 4.87, "b": 18.944, "c": 4.887}, "sites": [["Ba", "4c", 0, 0.1098, 0.25], ["Rh", "4c", 0, 0.3059, 0.25], ["Bi", "4c", 0, 0.4486, 0.25], ["Sb", "4c", 0, 0.7494, 0.25]], "relaxed_in": "r²SCAN+rVV10", "starting_structure": "a calculated one from the Open Quantum Materials Database"}, "values": {"mean_charges_e": {"Ba": 1.26, "Rh": -0.73, "Bi": -0.55, "Sb": 0.03}, "mean_basin_volumes_Å3": {"Ba": 27.6, "Rh": 22.1, "Bi": 38.1, "Sb": 24.9}}, "ground_state": {"method": "r²SCAN+rVV10", "program": "our DFT code", "energy_above_hull_meV_per_atom": 5, "magnetic_order": "none"}, "run_times": {"this_property": ["Our DFT code, r²SCAN+rVV10 single point with Bader charges (8 atoms, 400 k-points): 16 s on 16 vCPUs (AMD EPYC)."]}}